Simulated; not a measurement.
{"formula": "Ba16Nb5N19", "space_group": "P-1", "property": "elastic stiffness", "method": {"name": "r²SCAN, from the stresses under strains of about 1% with the atoms relaxed, at 0 K", "program": "dft", "known_error": "In our tests of r²SCAN on semiconductors and insulators without moments, the bulk modulus was typically 6% from the measured one (167 crystals), and the shear modulus 4%, mostly too high (57)."}, "notes": ["The constants are the independent ones, in Voigt's notation, with x along a and y in the plane of a and b.", "The first three moduli are a polycrystal's, as Hill's means of Reuss's and Voigt's bounds, and they give the sound speeds and the Debye temperature. The hydrostatic bulk modulus is a single crystal's, in the limit of zero pressure. The minimum conductivity is Cahill's estimate of what vibrations alone would carry in the same solid fully disordered, at high temperature, and isn't the crystal's.", "An elastically stable crystal can still have unstable vibrations.", "The remaining notes are on the crystal's structure and ground state.", "The gap in r²SCAN is typically 20 to 30% too narrow, by our tests."], "structure": {"cell": {"a": 11.016, "b": 11.509, "c": 14.323, "alpha": 104.01, "beta": 101.56, "gamma": 97.86}, "sites": [["Ba", "2i", 0.0076, 0.2327, 0.4191], ["Ba", "2i", 0.0309, 0.7743, 0.2862], ["Ba", "2i", 0.0622, 0.5273, 0.8884], ["Ba", "2i", 0.117, 0.8748, 0.0367], ["Ba", "2i", 0.128, 0.5096, 0.6326], ["Ba", "2i", 0.1297, 0.31, 0.2186], ["Ba", "2i", 0.1584, 0.9999, 0.8089], ["Ba", "2i", 0.1799, 0.0021, 0.5106], ["Ba", "2i", 0.2829, 0.6195, 0.1426], ["Ba", "2i", 0.3458, 0.3362, 0.4905], ["Ba", "2i", 0.3851, 0.1545, 0.1133], ["Ba", "2i", 0.3987, 0.8146, 0.6385], ["Ba", "2i", 0.4177, 0.5167, 0.8949], ["Ba", "2i", 0.4538, 0.8481, 0.3826], ["Ba", "2i", 0.454, 0.4563, 0.3026], ["Ba", "2i", 0.4877, 0.8744, 0.1096], ["Nb", "2i", 0.186, 0.291, 0.9749], ["Nb", "2i", 0.217, 0.5974, 0.4172], ["Nb", "2i", 0.2698, 0.0588, 0.3065], ["Nb", "2i", 0.2836, 0.7546, 0.8546], ["Nb", "2i", 0.2957, 0.2399, 0.7208], ["N", "2i", 0.0283, 0.3485, 0.9755], ["N", "2i", 0.0937, 0.0254, 0.3154], ["N", "2i", 0.1084, 0.7468, 0.7878], ["N", "2i", 0.1319, 0.4501, 0.442], ["N", "2i", 0.149, 0.1306, 0.9911], ["N", "2i", 0.156, 0.5757, 0.2731], ["N", "2i", 0.1721, 0.2519, 0.6058], ["N", "2i", 0.1782, 0.7499, 0.4896], ["N", "2i", 0.2209, 0.2797, 0.8399], ["N", "2i", 0.2905, 0.6849, 0.9682], ["N", "2i", 0.3129, 0.934, 0.2045], ["N", "2i", 0.32, 0.0739, 0.6934], ["N", "2i", 0.3273, 0.387, 0.0856], ["N", "2i", 0.3248, 0.2222, 0.2913], ["N", "2i", 0.3642, 0.6538, 0.7627], ["N", "2i", 0.3705, 0.0647, 0.4371], ["N", "2i", 0.3736, 0.9215, 0.9031], ["N", "2i", 0.3984, 0.6097, 0.4651], ["N", "2i", 0.4625, 0.3389, 0.7461]], "relaxed_in": "r²SCAN", "starting_structure": "a measured one from the Crystallography Open Database"}, "values": {"bulk_modulus_GPa": 60.9, "shear_modulus_GPa": 22.9, "young_modulus_GPa": 61.2, "poisson_ratio": 0.33, "elastically_stable": true, "elastic_constants_GPa": {"C11": 93.8, "C12": 47.8, "C13": 46.2, "C22": 85.1, "C23": 48.4, "C33": 86.6, "C44": 25.9, "C55": 27.2, "C66": 29.5, "C14": -0.3, "C15": -1.4, "C16": 2.4, "C24": -5.3, "C25": 2.1, "C26": 1.9, "C34": 8.8, "C35": -6.5, "C36": 1.8, "C45": 5.4, "C46": 4.6, "C56": -1.4}, "density_g_per_cm3": 5.74, "hydrostatic_bulk_modulus_GPa": 60.7, "bulk_modulus_bounds_GPa": [60.7, 61.1], "shear_modulus_bounds_GPa": [21.2, 24.7], "universal_anisotropy_index": 0.85, "bulk_over_shear_modulus": 2.65, "young_moduli_along_x_y_z_GPa": [60.7, 45.7, 45.2], "linear_compressibilities_along_x_y_z_per_TPa": [4.92, 5.42, 6.13], "longitudinal_sound_speed_km_per_s": 3.99, "transverse_sound_speed_km_per_s": 2.0, "mean_sound_speed_km_per_s": 2.24, "debye_temperature_K": 241, "minimum_lattice_thermal_conductivity_W_per_m_K": 0.58}, "ground_state": {"method": "r²SCAN", "program": "dft", "energy_above_hull_meV_per_atom": 0, "magnetic_order": "none"}, "run_times": {"this_property": ["r²SCAN relaxation in a fixed cell for the elastic constants, 13 runs (80 atoms, 12 k-points): from 66 s to 4.7 min (both of those: 6 steps) on 16 vCPUs, summing to 30 min."]}}